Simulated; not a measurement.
{"formula": "Ca8N", "space_group": "Fm-3m", "property": "plasma frequency and Fermi velocity", "method": {"name": "r²SCAN", "program": "The DFT code and BoltzTraP2 26.3.1", "known_error": "In our tests on 28 metals, its plasma frequencies missed the measured ones by 13% in the median and were mostly too high, most of all in the magnets Fe and FeSn, at 1.7 and 2.6 times the measured."}, "notes": ["BoltzTraP2 interpolated the bands from 163 irreducible k-points. The sums over the Fermi surface are at 300 K, without spin–orbit coupling. The plasma frequency is Drude's, unscreened. All electrons are taken to have one mean free path λ, which isn't calculated. Correlations that make electrons heavier are left out.", "These are the figures of the magnetic order that is given, and can change much with that order."], "caution": "The crystal's structure or ground state is in some doubt; see the notes after the results.", "structure": {"cell": {"a": 10.872}, "sites": [["Ca", "8c", 0.25, 0.25, 0.25], ["Ca", "24e", 0.2289, 0, 0], ["N", "4a", 0, 0, 0]], "relaxed_in": "r²SCAN", "starting_structure": "a calculated one, made by putting other elements into a structure from the Materials Project or the Crystallography Open Database and relaxing it with the learned potential PET-OMat"}, "values": {"plasma_frequency_eV": 2.64, "rms_fermi_velocity_1e5_m_per_s": 3.61, "resistivity_times_mean_free_path_1e-16_ohm_m2": 28.8, "spin_polarisation_of_current_percent": -48}, "ground_state": {"method": "r²SCAN", "program": "dft", "energy_above_hull_meV_per_atom": 51, "magnetic_order": "ferromagnetic"}, "notes_on_the_results": {"notes": ["The mean plasma frequency is 1.34 eV for the majority spin and 2.27 eV for the minority spin, which add in squares. In these sums the two spins have 0.37 and 0.36 states per eV and atom, with root-mean-square velocities of 2.59 and 4.41 × 10⁵ m/s. With one relaxation time, the current's spin polarisation is 48%, in favour of the minority spin.", "The remaining notes are on the crystal's structure and ground state.", "The crystal's relaxation moved far from the starting structure.", "The crystal's relaxation began in space group I4/mmm with 9 atoms in the primitive cell, and ended within 0.03 Å of the higher symmetry of space group Fm-3m.", "DFT often gives a metal weak moments that the real one lacks, so this one's may not be real."]}, "run_times": {"this_property": ["r²SCAN single point with band energies, 5 runs (9 atoms, 7×7×7 k-mesh, spin-polarised): from 22 s (bands at 30 k-points) to 35 s (bands at 320 k-points) on 16 vCPUs (AMD EPYC), summing to 2.3 min.", "BoltzTraP2, band interpolation and Boltzmann transport, 3 runs (9 atoms, 17 bands): from 5 s (75 irreducible k-points) to 7 s (163 irreducible k-points) on 4 vCPUs (AMD EPYC), summing to 18 s.", "Together these used 37 vCPU-minutes."]}}